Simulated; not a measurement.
{"formula": "TaMo2O8", "space_group": "Cm", "property": "band gap", "method": {"name": "HSE06, without phonons or spin–orbit coupling", "program": "dft", "known_error": "In our one test on a magnet of a 4d or 5d metal HSE06's gap was about 2 eV wider than the measured one, and in 44 magnetic insulators of 3d metals it missed by 0.7 eV on average."}, "notes": ["Whether the gap is direct is judged in the zone of the magnetic cell, which is twice as large as the crystal's primitive cell and folds its bands.", "Spin–orbit coupling, which is left out, may change this gap.", "An atomic sphere holds only a third to three quarters of a 4d or 5d ion's spin.", "The remaining notes are on the crystal's structure and ground state.", "The gap in r²SCAN+U may be too narrow, but a U on Mo or W can also open a gap in a crystal that is really a metal.", "r²SCAN+U can choose the wrong magnetic order, or give one to a crystal that really has none.", "A U can give moments to a compound with one d electron that really has none, as it does the metal SrVO₃, and VO₂, whose ions really pair."], "caution": "Some of these results are doubtful; see the notes after them.", "structure": {"cell": {"a": 9.422, "b": 5.897, "c": 6.394, "beta": 96.23}, "sites": [["Ta", "2a", 0, 0, 0], ["Mo", "2a", 0.3616, 0, 0.3067], ["Mo", "2a", 0.6281, 0, 0.7107], ["O", "2a", 0.175, 0, 0.2405], ["O", "2a", 0.4055, 0, 0.5824], ["O", "2a", 0.6747, 0, 0.4629], ["O", "2a", 0.8196, 0, 0.8571], ["O", "4b", 0.0837, 0.2287, 0.8494], ["O", "4b", 0.4308, 0.2475, 0.1986]], "relaxed_in": "r²SCAN+U (U = 2.7 eV on Mo)", "starting_structure": "a calculated one from the Alexandria database"}, "values": {"band_gap_eV": 1.88, "gap_type": "indirect", "least_direct_gap_eV": 2.03, "band_gap_with_spin_orbit_eV": null, "sizes_of_the_largest_moments_within_atomic_spheres_μB": {"Mo": 0.38}}, "ground_state": {"method": "r²SCAN+U", "program": "dft", "energy_above_hull_meV_per_atom": 44, "band_gap_eV": 1.67, "band_gap_with_spin_orbit_eV": 1.66, "magnetic_order": "antiferromagnetic"}, "notes_on_the_results": {"notes": ["HSE06 can hold up moments and open a false gap in a compound of a 4d or 5d metal that is really a metal, as many ruthenates and molybdates are.", "HSE06 with spin–orbit coupling isn't set up here for magnets. The change that the coupling makes in r²SCAN+U would leave a gap of 1.87 eV, but what it does to this partly filled shell there needn't hold in HSE06."]}, "run_times": {"this_property": ["HSE06 single point with band energies, 2 runs (22 atoms, 24 k-points, bands at 4 k-points, spin-polarised): 3.4 to 4.8 min each on 16 vCPUs (AMD EPYC).", "PBEsol+U single point, 2 runs (22 atoms, 8 k-points, spin-polarised): 23 to 32 s each on 4 vCPUs (Intel Xeon).", "PBEsol+U search for the lowest filling of the orbitals (22 atoms, 8 k-points, spin-polarised, light settings): 19 s on 4 vCPUs (AMD EPYC).", "Together these used 2.3 vCPU-hours."]}}